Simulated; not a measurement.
{"material": "amorphous SiO₂/largely crystalline HfO₂ with an oxide layer of 75% P and 25% Ta", "family": "dipole layers between amorphous silica and largely crystalline hafnia", "design": {"dopant": "Ta", "codopant": "P", "share": 75}, "added_cations_1e14_per_cm2": {"P": 5.44, "Ta": 1.81}, "method": "Learned potentials made this structure. NEP89 quenched the two films, and PET-MAD relaxed them, and then, with every mass set to 25 u, melted the middle of the stack at 5000 K, held it at 3200 K for 4.5 ps, cooled it to 1400 K in 9 ps and then to 100 K, and relaxed it. r²SCAN at 500 eV (PAW, Γ point, dipole correction) then relaxed it for up to 12 steps, towards 0.12 eV/Å. Atoms tagged 0 stayed where the potentials put them, and those tagged 2 moved as one body. The undoped stacks' and crystalline oxides' values were calculated beforehand in the DFT code, with the same PAW files. A threshold shift is the vacuum step of a blank, which is the same stack with a layer of HfO₂, less this stack's. In trials with P alone, no chain of bonds joined the silica to the hafnia in 3 of 16 cells. The shift of such a cell is that of two separate faces with the oxide between them, and not of a bonded gate stack.", "check_against_measurements": "This method missed its check: for six elements, differences between mean shifts were 0.32 V off, where 0.25 was allowed and predicting no change gives 0.44. That supports a large change's direction, and not its size. The other quantities are unchecked.", "limits": "There is no silicon channel, gate metal or fixed charge, and the layer was put at the interface by hand. The potentials have no explicit long-range electrostatics. PET-MAD's energies favour large dipoles more than r²SCAN's do, so it probably exaggerates differences between layers. The slab's free faces can set its gap. The melt's height is fixed by an assumed volume for each oxide, which the added thickness mostly repeats.", "note": "This is one small glass. Its step scatters from glass to glass by 0.6 to 1.2 V, depending on the layer, so only the mean of many is a prediction. A state's shares are as the DFT code divides it among the atoms, and another division would give other shares.", "zero_of_the_shifts": "The blank only adds HfO₂ to HfO₂, which should shift nothing, yet its vacuum step lies 0.26 ± 0.05 V from that of the stack with no layer, for an unknown cause. So the zero of these shifts is unsure by about that much, and those from the blank were mostly more negative than the measured ones.", "r2SCAN": {"vacuum_step_hafnia_less_silica_eV": -0.77, "slab_gap_eV": 4.371, "highest_filled_state_shares": {"O": 0.96, "Si": 0.0, "Hf": 0.04, "P": 0.0, "Ta": 0.0}, "lowest_empty_state_shares": {"O": 0.38, "Si": 0.0, "Hf": 0.61, "P": 0.0, "Ta": 0.01}, "threshold_shift_V": -0.852, "largest_force_left_eV_per_angstrom": 0.082, "dopants": {"P": {"effective_coordination_number": 3.87, "oxygen_bond_angstrom": 1.537, "share_of_its_oxygens_on_Si": 0.22, "share_of_its_oxygens_on_Hf": 0.57}, "Ta": {"effective_coordination_number": 4.74, "oxygen_bond_angstrom": 1.909, "share_of_its_oxygens_on_Si": 0.4, "share_of_its_oxygens_on_Hf": 0.3}}, "Si_O_Si_bridges": 43, "oxygens_on_one_Si": 10, "O_O_bonds": 0}, "structure_from_the_learned_potentials": {"cell_angstrom": [10.5, 10.5, 30.0], "elements": "O Si O Si O O O Si Si Si Si O O O O O O O Si O O O O O O O O Si Si O O O Si Si Si Si O O O O O Si O Si Si O O Si O O O Si Si Si O O Si O O O O O O O O O O Si Si O O Si O O O O Hf O Hf O Hf O O O O O O O Hf O O O O Hf O Hf Hf Hf Hf Hf O O O O O O O O Hf Hf O O O O O O O O Hf Hf O O Hf O Hf O O Hf O Hf O Hf O O Hf O Hf O Hf Hf O Hf O O O O O O O O P O P O P O P O O O P O O O O P Ta O Ta O O O", "tags": "1110001101110111100011001101110100101100111100011110000000010000010000011221121111111212211212212211222212111121112221121222222221121121221211221111111111111111111111111111", "positions_angstrom": [[10.225, 6.772, 12.316], [3.556, 2.358, 12.782], [6.787, 2.221, 10.082], [8.991, 2.382, 6.352], [5.299, 9.043, 7.251], [9.316, 6.219, 5.266], [2.495, 1.108, 13.012], [9.567, 10.185, 10.775], [4.609, 7.704, 7.834], [1.732, 4.489, 11.386], [6.273, 2.167, 11.611], [2.03, 6.011, 11.966], [9.418, 9.768, 7.613], [2.155, 10.03, 10.438], [6.895, 5.582, 9.559], [1.642, 8.114, 13.333], [4.312, 5.124, 9.609], [3.86, 3.095, 8.139], [1.38, 1.75, 6.711], [6.755, 5.609, 5.258], [2.764, 3.653, 12.274], [4.918, 7.58, 9.436], [10.026, 8.776, 5.265], [5.055, 3.831, 5.999], [6.209, 3.71, 11.98], [8.942, 0.802, 9.766], [8.08, 2.36, 7.706], [5.466, 6.158, 10.057], [9.552, 5.45, 11.63], [0.148, 4.241, 11.769], [10.437, 7.407, 7.464], [7.187, 1.294, 12.594], [5.292, 5.45, 5.932], [2.692, 6.386, 6.283], [2.582, 0.76, 9.393], [8.342, 5.941, 8.892], [5.663, 6.233, 11.689], [9.44, 5.578, 10.005], [0.071, 2.704, 6.624], [8.96, 0.892, 5.647], [1.939, 4.366, 9.781], [1.757, 0.627, 11.626], [8.135, 5.342, 12.411], [9.746, 8.505, 15.662], [9.948, 10.167, 6.115], [8.339, 5.241, 7.451], [8.464, 3.611, 5.433], [7.662, 1.419, 8.986], [8.462, 9.648, 11.807], [9.344, 9.068, 14.218], [4.727, 1.716, 11.859], [4.161, 2.634, 6.617], [5.199, 0.071, 7.766], [8.218, 5.172, 5.832], [0.951, 0.298, 6.113], [2.693, 2.35, 5.945], [10.4, 7.28, 5.833], [2.547, 5.174, 7.376], [3.906, 0.121, 8.744], [10.151, 8.936, 9.887], [8.208, 7.57, 8.732], [5.4, 6.366, 7.299], [3.919, 6.022, 5.249], [6.625, 0.3, 8.474], [1.715, 1.569, 8.274], [2.324, 1.83, 10.614], [4.995, 1.237, 6.64], [9.597, 8.398, 8.463], [3.162, 4.442, 8.704], [3.12, 7.67, 7.177], [1.366, 6.71, 5.431], [6.529, 5.145, 12.535], [0.48, 1.49, 16.513], [1.885, 9.747, 24.747], [1.886, 6.249, 24.751], [8.924, 4.394, 18.839], [4.678, 4.49, 20.416], [1.883, 2.746, 24.748], [4.747, 6.65, 17.292], [8.05, 6.423, 20.862], [4.436, 1.068, 20.587], [2.783, 7.854, 20.174], [1.23, 4.487, 19.707], [5.327, 6.225, 21.153], [9.778, 0.757, 18.874], [4.29, 4.499, 22.738], [6.449, 5.756, 17.065], [9.54, 4.504, 22.737], [3.036, 7.997, 24.323], [8.043, 9.532, 20.555], [0.124, 9.78, 21.009], [9.543, 7.996, 22.738], [2.664, 0.309, 20.388], [3.032, 0.997, 24.32], [6.811, 0.999, 22.934], [1.692, 6.444, 19.272], [0.45, 9.747, 23.218], [5.701, 6.248, 23.222], [4.656, 8.025, 20.498], [9.23, 7.91, 20.749], [9.536, 1.003, 22.735], [1.565, 4.499, 22.933], [9.576, 9.751, 24.686], [9.574, 2.751, 24.688], [6.411, 4.331, 19.411], [9.578, 6.248, 24.693], [6.478, 10.243, 16.667], [0.376, 6.689, 20.823], [1.137, 10.404, 19.347], [8.11, 4.426, 20.567], [6.815, 4.5, 22.932], [3.067, 2.053, 16.62], [0.612, 2.378, 20.901], [5.316, 7.874, 18.684], [4.286, 0.998, 22.738], [7.137, 6.248, 24.751], [4.327, 9.75, 24.695], [1.514, 2.216, 18.592], [5.263, 1.479, 16.841], [8.282, 0.999, 24.319], [5.347, 9.838, 21.079], [4.327, 6.246, 24.691], [8.286, 7.998, 24.322], [1.57, 7.998, 22.932], [3.032, 4.496, 24.322], [7.134, 2.75, 24.749], [6.817, 7.997, 22.933], [5.697, 2.75, 23.221], [7.136, 9.747, 24.748], [8.95, 0.744, 20.727], [3.059, 2.994, 20.418], [5.698, 9.747, 23.222], [8.128, 2.485, 20.918], [7.377, 2.067, 17.392], [0.447, 2.749, 23.218], [8.582, 1.013, 14.89], [8.284, 4.499, 24.321], [1.561, 0.998, 22.931], [8.981, 0.917, 16.871], [0.449, 6.25, 23.222], [5.436, 2.738, 21.18], [7.494, 4.161, 17.489], [4.292, 8.004, 22.74], [4.324, 2.748, 24.69], [2.669, 7.477, 17.356], [0.518, 6.022, 17.623], [4.868, 1.335, 18.681], [9.4, 6.938, 15.71], [5.969, 5.038, 14.09], [0.952, 5.802, 14.285], [1.148, 6.777, 13.04], [6.482, 9.443, 14.26], [4.946, 4.212, 14.965], [0.901, 8.582, 15.96], [1.591, 3.07, 19.961], [4.281, 3.06, 14.123], [1.64, 2.411, 16.911], [5.754, 3.368, 15.999], [9.122, 9.453, 16.803], [4.535, 0.124, 15.396], [1.677, 8.624, 17.281], [1.306, 3.818, 16.468], [4.041, 5.179, 15.658], [0.711, 8.438, 18.546], [2.242, 9.999, 17.585], [5.613, 9.544, 15.58], [0.006, 5.381, 16.006], [5.111, 8.159, 15.886], [8.025, 10.324, 13.566], [0.156, 0.441, 11.753], [3.677, 5.504, 18.924], [9.03, 4.269, 16.111]]}, "structure_after_r2SCAN": {"cell_angstrom": [10.5, 10.5, 30.0], "elements": "O Si O Si O O O Si Si Si Si O O O O O O O Si O O O O O O O O Si Si O O O Si Si Si Si O O O O O Si O Si Si O O Si O O O Si Si Si O O Si O O O O O O O O O O Si Si O O Si O O O O Hf O Hf O Hf O O O O O O O Hf O O O O Hf O Hf Hf Hf Hf Hf O O O O O O O O Hf Hf O O O O O O O O Hf Hf O O Hf O Hf O O Hf O Hf O Hf O O Hf O Hf O Hf Hf O Hf O O O O O O O O P O P O P O P O O O P O O O O P Ta O Ta O O O", "tags": "1110001101110111100011001101110100101100111100011110000000010000010000011221121111111212211212212211222212111121112221121222222221121121221211221111111111111111111111111111", "positions_angstrom": [[10.242, 6.803, 12.221], [3.576, 2.379, 12.75], [6.8, 2.238, 10.048], [8.991, 2.382, 6.352], [5.299, 9.043, 7.251], [9.316, 6.219, 5.266], [2.513, 1.13, 12.999], [9.588, 10.215, 10.724], [4.609, 7.704, 7.834], [1.742, 4.5, 11.358], [6.271, 2.227, 11.568], [2.049, 6.052, 11.83], [9.418, 9.768, 7.613], [2.16, 10.033, 10.442], [6.89, 5.589, 9.545], [1.67, 8.227, 13.08], [4.304, 5.139, 9.61], [3.86, 3.095, 8.139], [1.38, 1.75, 6.711], [6.755, 5.609, 5.258], [2.768, 3.679, 12.264], [4.913, 7.594, 9.428], [10.026, 8.776, 5.265], [5.055, 3.831, 5.999], [6.146, 3.788, 11.858], [8.99, 0.839, 9.709], [8.08, 2.36, 7.706], [5.464, 6.176, 10.045], [9.576, 5.453, 11.593], [0.169, 4.253, 11.772], [10.437, 7.407, 7.464], [7.225, 1.424, 12.568], [5.292, 5.45, 5.932], [2.692, 6.386, 6.283], [2.583, 0.761, 9.394], [8.342, 5.941, 8.892], [5.691, 6.307, 11.664], [9.46, 5.555, 9.968], [0.071, 2.704, 6.624], [8.96, 0.892, 5.647], [1.93, 4.338, 9.757], [1.765, 0.629, 11.628], [8.159, 5.331, 12.359], [9.849, 8.624, 15.512], [9.948, 10.167, 6.115], [8.339, 5.241, 7.451], [8.464, 3.611, 5.433], [7.67, 1.419, 8.973], [8.418, 9.714, 11.694], [9.441, 9.163, 14.06], [4.737, 1.735, 11.816], [4.161, 2.634, 6.617], [5.199, 0.071, 7.766], [8.218, 5.172, 5.832], [0.951, 0.298, 6.113], [2.693, 2.35, 5.945], [10.4, 7.28, 5.833], [2.547, 5.174, 7.376], [3.906, 0.121, 8.744], [10.175, 8.946, 9.87], [8.208, 7.57, 8.732], [5.4, 6.366, 7.299], [3.919, 6.022, 5.249], [6.625, 0.3, 8.474], [1.715, 1.569, 8.274], [2.328, 1.836, 10.61], [4.995, 1.237, 6.64], [9.597, 8.398, 8.463], [3.162, 4.442, 8.704], [3.12, 7.67, 7.177], [1.366, 6.71, 5.431], [6.549, 5.184, 12.464], [0.657, 1.617, 16.313], [2.061, 9.897, 24.543], [2.062, 6.4, 24.547], [9.067, 4.484, 18.646], [4.84, 4.634, 20.238], [2.06, 2.897, 24.543], [4.867, 6.748, 17.124], [8.234, 6.576, 20.674], [4.601, 1.213, 20.407], [2.931, 8.032, 19.943], [1.388, 4.627, 19.518], [5.491, 6.376, 20.946], [9.986, 0.899, 18.682], [4.466, 4.65, 22.534], [6.557, 5.842, 16.873], [9.716, 4.655, 22.532], [3.212, 8.148, 24.119], [8.224, 9.702, 20.372], [0.308, 9.922, 20.813], [9.72, 8.147, 22.534], [2.828, 0.462, 20.198], [3.209, 1.148, 24.116], [6.987, 1.15, 22.73], [1.839, 6.584, 19.085], [0.626, 9.898, 23.014], [5.877, 6.399, 23.018], [4.807, 8.168, 20.291], [9.4, 8.071, 20.544], [9.713, 1.154, 22.531], [1.741, 4.65, 22.729], [9.752, 9.902, 24.482], [9.75, 2.902, 24.483], [6.578, 4.476, 19.244], [9.754, 6.399, 24.489], [6.502, 10.242, 16.531], [0.546, 6.831, 20.641], [1.331, 10.511, 19.157], [8.301, 4.571, 20.389], [6.991, 4.651, 22.728], [3.219, 2.175, 16.433], [0.773, 2.518, 20.7], [5.447, 8.008, 18.468], [4.462, 1.149, 22.533], [7.313, 6.399, 24.546], [4.503, 9.9, 24.491], [1.689, 2.361, 18.398], [5.385, 1.533, 16.664], [8.458, 1.15, 24.115], [5.507, 9.977, 20.865], [4.503, 6.397, 24.487], [8.462, 8.148, 24.118], [1.746, 8.149, 22.727], [3.209, 4.647, 24.117], [7.31, 2.901, 24.544], [6.993, 8.148, 22.729], [5.873, 2.9, 23.017], [7.312, 9.898, 24.544], [9.141, 0.908, 20.531], [3.217, 3.139, 20.233], [5.874, 9.898, 23.018], [8.297, 2.631, 20.745], [7.517, 2.133, 17.208], [0.624, 2.9, 23.014], [8.718, 1.115, 14.75], [8.46, 4.65, 24.117], [1.738, 1.149, 22.727], [9.17, 1.066, 16.715], [0.626, 6.4, 23.018], [5.601, 2.885, 20.98], [7.595, 4.246, 17.337], [4.468, 8.155, 22.536], [4.5, 2.899, 24.486], [2.772, 7.56, 17.142], [0.603, 6.131, 17.484], [5.018, 1.464, 18.497], [9.497, 7.058, 15.587], [6.032, 5.071, 14.017], [1.066, 5.94, 14.159], [1.191, 6.866, 12.886], [6.571, 9.5, 14.117], [5.002, 4.265, 14.887], [1.011, 8.707, 15.768], [1.755, 3.212, 19.766], [4.354, 3.102, 14.05], [1.799, 2.548, 16.727], [5.842, 3.443, 15.906], [9.246, 9.6, 16.643], [4.615, 0.204, 15.182], [1.803, 8.726, 17.078], [1.45, 3.954, 16.294], [4.085, 5.233, 15.552], [0.838, 8.55, 18.341], [2.408, 10.084, 17.379], [5.658, 9.602, 15.403], [0.101, 5.492, 15.869], [5.128, 8.218, 15.657], [8.098, 10.418, 13.464], [0.156, 0.46, 11.734], [3.823, 5.636, 18.742], [9.138, 4.364, 15.951]]}, "run_times": ["melt and quench of 2 cells with the learned potential PET-MAD, 64 runs (172 atoms): 2,113 to 5,304 s each on 4 vCPUs (AMD EPYC, Intel Xeon).", "r²SCAN relaxation, 128 runs (172 atoms): 117 to 1,075 s each on 16 vCPUs (AMD EPYC, Intel Xeon).", "HSE06 single point, 4 runs (172 atoms): 440 to 732 s each on 16 vCPUs (AMD EPYC, Intel Xeon)."]}